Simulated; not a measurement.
{"property": "adsorption energy", "adsorbate": "H2O", "adsorbate_name": "water", "adsorbate_formula": "H2O", "surface": "bare Ta(110)", "series": ["Adsorption of the hydrides of C, N, O and F on bare Ta(110), changing the element", "Adsorption of water and the alcohols, ROH, on bare Ta(110), changing the group R", "Adsorption of OHx on bare Ta(110), changing the number of H", "Adsorption of oxidants on bare Ta(110), changing the oxidant", "Adsorption of H2O on the close-packed faces of bare metals, changing the metal"], "definition": "The energy of the slab with one adsorbate, less those of the relaxed clean slab and the free adsorbate, so that a negative one means binding. It has no zero-point, thermal or spin–orbit term.", "method": "Plane-wave PAW DFT, with a dipole correction and Gaussian smearing of 0.2 eV, extrapolated to none. r²SCAN+rVV10 relaxed the slabs at a cutoff of 570 eV with a shifted 3×3 mesh. rev-vdW-DF2, vdW-DF2 and RPBE each relaxed the lowest structure and its references again, with no search of its own (so a looser form may be lower in it) and with the slab scaled to its own lattice, at 510 eV (570 for vdW-DF2). The free adsorbate is in a box, at Γ with 0.01 eV of smearing. The DFT code's cutoffs are the middle of a smooth edge, and its single points have its search for lower electronic states. The slab's runs have no spin.", "slab": "The slab was cut from the bulk crystal, with 4 atomic layers. The lowest 2 are held at the bulk's places. Its cell has 64 Ta, and one adsorbate on one side, which is 0.81 per nm².", "search": "The learned potential PET-MAD with D3 and another learned potential proposed poses from 208 starts and 24 further moves. DFT took a few steps in 10 trials, and went on to relax 4. The search was for the whole molecule, and didn't look for its reactions, whose products may lie much lower. Starts were put in contact, so a barrier may lie between the gas and a structure here.", "known_errors": "Against 16 measured energies of NH₃ and small organic molecules on Cu, Ag, Au and Pt, r²SCAN+rVV10 failed our check. It missed them by 0.22 eV on average (31% of their mean), always binding too strongly, and changes between like cases by 0.22 eV (42%). The other methods' errors in the energies were 11% in rev-vdW-DF2, 34% in vdW-DF2 and 55% in RPBE (4 cases). Against the RPA on its own structures, on Cu, Ru, Mo and TiN, r²SCAN+rVV10 bound molecules more strongly by 0.42 eV on average (44%, in 38 cases), and atoms and radicals by 0.45 eV (12%, in 17). rev-vdW-DF2 did so by 21% and 13%. In 70 random cases, two searches that were at least as thorough as this one differed by over 0.05 eV in five (by up to 1.2 eV, or about 50%), and in a sixth only one of them found a minimum with the molecule whole. So a lower structure is missed in a few per cent or more. In 25 cases, 1.3 to 2 times the area moved the energy by 0.02 eV on average (1%), and 0.19 at most. On ten metallic faces two more held layers moved CO's and O's energies by 0.06 eV on average (2%), and by 0.13 at most.", "adsorption_energy_eV": {"r²SCAN+rVV10": -0.88, "rev-vdW-DF2": -0.69, "vdW-DF2": -0.47, "RPBE": -0.27}, "agreement": "The 4 functionals agree on the sign. They span 0.61 eV, or 69% of r²SCAN+rVV10's value.", "lower_product_from_another_start": {"about": "So in r²SCAN+rVV10 the whole adsorbate is at best metastable. The barrier to this wasn't calculated and may be high, and other products may lie lower.", "binding": "It is split into OH (bonded to the surface's Ta) and H (bonded to the surface's Ta). Within the adsorbate 1 O–H bond opened.", "energy_from_the_same_zero_eV": {"r²SCAN+rVV10": -3.48, "rev-vdW-DF2": -3.0, "vdW-DF2": -2.77, "RPBE": -2.45}}, "log10_of_the_desorption_rate_per_s": {"about": "Only an estimate, which takes the binding energy for the barrier. Its prefactor of 1e15 per second is assumed, and could be off by two or three powers of ten. Each 0.1 eV of error in the energy is about another, and r²SCAN+rVV10 mostly binds too strongly, so the true rate is probably higher, and may lie outside the range. A reaction may come first.", "150 °C": {"r²SCAN+rVV10": 5, "range_over_the_functionals": [5, 12]}, "300 °C": {"r²SCAN+rVV10": 7, "range_over_the_functionals": [7, 13]}}, "in_r²SCAN+rVV10": {"geometry": {"about": "A bond here is a distance within 0.4 Å of the sum of two covalent radii, or 0.3 Å with H.", "binding": "Its O is bonded to 2 Ta of the surface.", "bonds_to_the_surface": {"adsorbate O (which had bonds to 2 H) to surface Ta": {"ang": [2.41, 2.41], "bond_index_ICOBI": [0.2, 0.2]}}, "height_of_its_lowest_O_over_the_outermost_Ta_ang": 1.96, "its_most_changed_bonds_free_and_adsorbed_ang": {"O–H": [[0.96, 0.973], [0.96, 0.973]]}, "angles_free_and_adsorbed_deg": {"at its bonded O": [[104.4], [110.8]]}, "largest_move_in_the_slab_but_for_H_ang": {"Ta": 0.1}, "shortest_distance_to_its_periodic_images_ang": 9.85}, "parts_of_the_energy_eV": {"straining_the_slab": 0.09, "straining_the_adsorbate": 0.05, "joining_the_two_in_those_shapes": -1.02}, "rVV10's_term_within_the_whole_eV": -0.16, "bader_charges_e": {"net_on_the_adsorbate's_atoms": -0.06, "at_its_closest_bonds_before_and_after": {"adsorbate O (which had bonds to 2 H)": [-1.14, -1.31], "surface Ta": [-0.13, 0.04]}}, "dipole_of_the_free_adsorbate_debye": 1.84, "work_function_clean_and_covered_eV": [4.98, 4.37], "d_band_centre_of_the_clean_site_from_the_fermi_level_eV": {"Ta": 1.24}, "vibrations": {"about": "Harmonic and unscaled. The slab is fixed. Modes against the surface are rough, and those under 100 cm⁻¹ aren't listed.", "free_per_cm": [3914, 3808, 1639], "adsorbed_per_cm": [3660, 3536, 1514, 500, 436, 377, 253, 148, 119], "change_of_zero_point_energy_on_adsorption_eV": 0.07}, "other_relaxed_structures": [{"binding": "Its O is bonded to 1 Ta of the surface.", "closest_bonds": ["adsorbate O (which had bonds to 2 H) to surface Ta, 2.25 Å"], "energy_from_the_same_zero_eV": -0.84}], "structure": {"about": "In Å, from the slab's nearest atom, with z along the outward normal.", "cell_ang": [[11.41, 0.0, 0.0], [-3.803, 10.757, 0.0], [0.0, 0.0, 24.0]], "adsorbate": ["O -0.48 1.38 1.91", "H 0.30 1.56 2.46", "H -1.26 1.20 2.47"], "nearest_atoms_of_the_slab": ["Ta 0.00 0.00 0.00", "Ta -0.98 2.77 0.00", "Ta 1.98 2.74 -0.10", "Ta -2.95 0.04 -0.10", "Ta 2.83 0.03 -0.05", "Ta -3.81 2.74 -0.05", "Ta 0.94 1.38 -2.27", "Ta -1.91 1.39 -2.27", "Ta -1.90 -2.64 -0.05", "Ta 0.92 5.41 -0.05"]}}, "as_the_other_functionals_relaxed_it": {"rev-vdW-DF2": {"lattice_longer_by_percent": 0.2, "bond_from_its_O_to_Ta_ang": 2.43}, "vdW-DF2": {"lattice_longer_by_percent": 2.7, "bond_from_its_O_to_Ta_ang": 2.56}, "RPBE": {"lattice_longer_by_percent": 1.4, "bond_from_its_O_to_Ta_ang": 2.53}}, "orbital_levels_from_the_vacuum_eV": {"about": "An empty level within 1.2 eV of the vacuum is left out.", "r²SCAN+rVV10": {"free_adsorbate": {"highest_filled": -7.59}}}, "runs_below": "They are those on the slab with its adsorbate, and any that ran out of memory. The references' had like inputs, and are left out with their warnings. The first steps were stopped after six on purpose, which the DFT code can call a failure.", "run_times": ["relaxations with a learned potential, and not DFT (67 atoms): 18 s on one shared H100.", "search for poses with the learned potential PET-MAD-S 1.6.0 and D3 (67 atoms): 406 s on 16 vCPUs (AMD EPYC).", "run in the DFT code that needed more memory, 13 runs: 157 to 841 s each on 8 vCPUs (AMD EPYC).", "r²SCAN+rVV10 first steps from several poses in the DFT code, 3 runs (67 atoms): 869 to 1,683 s each on 16 vCPUs (AMD EPYC).", "r²SCAN+rVV10 relaxation, 3 runs (67 atoms): 169 to 807 s each on 16 vCPUs (AMD EPYC).", "r²SCAN+rVV10 forces at displaced structures, for vibrations, in the DFT code (67 atoms): 2,406 s on 16 vCPUs (AMD EPYC).", "r²SCAN+rVV10 single point (67 atoms): 838 s on 16 vCPUs (AMD EPYC).", "r²SCAN+rVV10 single point, 2 runs (67 atoms): 905 to 1,180 s each on 8 vCPUs (AMD EPYC).", "rev-vdW-DF2 relaxation, 2 runs (67 atoms): 471 to 497 s each on 8 vCPUs (AMD EPYC).", "rev-vdW-DF2 single point, 2 runs (67 atoms): 232 to 258 s each on 8 vCPUs (AMD EPYC).", "vdW-DF2 relaxation, 2 runs (67 atoms): 307 to 389 s each on 16 vCPUs (AMD EPYC, Intel Xeon).", "vdW-DF2 single point, 2 runs (67 atoms): 311 to 326 s each on 8 vCPUs (AMD EPYC).", "RPBE relaxation, 2 runs (67 atoms): 510 to 633 s each on 8 vCPUs (AMD EPYC).", "RPBE single point, 2 runs (67 atoms): 254 to 302 s each on 8 vCPUs (AMD EPYC)."]}